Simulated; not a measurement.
{"formula": "MgCdS2", "space_group": "P3m1", "property": "Raman spectrum", "method": {"name": "harmonic modes at Γ, from force constants, Born charges and Raman tensors by perturbation theory in r²SCAN, with Placzek's formula for a powder's areas at 532 nm and 300 K, off resonance", "program": "The DFT code, with our own scripts for the modes, their symmetries and their areas", "known_error": "In our tests on 40 insulators, half of 110 measured Raman lines were met within 1.4%, and nine in ten within 7%; the line of largest area was the one that is measured strongest in 8 of 10 crystals (whose spectra we took from memory), and no efficiency was set against a measured one."}, "notes": ["Strongest means of largest area. Widths aren't calculated, and a narrow line may stand taller.", "Only a few kinds of bond are examined in naming a mode's motion, so it may also stretch others.", "Stability away from Γ wasn't calculated.", "The remaining notes are on the crystal's structure and ground state.", "The gap in r²SCAN is typically 20 to 30% too narrow, by our tests."], "caution": "Some of these results are doubtful; see the notes after them.", "values": {"lines_allowed_by_symmetry": 6, "strongest_line_cm-1": 65, "strongest_line_percent_of_area": 68, "strongest_line_efficiency_1e-9_per_cm_per_sr": 170, "total_efficiency_1e-9_per_cm_per_sr": 250, "lines": [{"frequency_cm-1": 65, "symmetry": "E", "area_percent_of_strongest": 100, "kinetic_energy_and_motion": "S 43%, Mg 32%, Cd 25%"}, {"frequency_cm-1": 188, "symmetry": "A1", "area_percent_of_strongest": 1, "kinetic_energy_and_motion": "Cd 42%, S 39%, Mg 19%; stretches Cd–S"}, {"frequency_cm-1": 245, "symmetry": "E", "area_percent_of_strongest": 15, "kinetic_energy_and_motion": "S 81%, Cd 19%; stretches Cd–S"}, {"frequency_cm-1": 281, "symmetry": "A1", "area_percent_of_strongest": 22, "kinetic_energy_and_motion": "S 82%, Mg 17%; stretches Cd–S"}, {"frequency_cm-1": 325, "symmetry": "E", "area_percent_of_strongest": 3, "kinetic_energy_and_motion": "Mg 56%, S 44%; stretches Mg–S"}, {"frequency_cm-1": 329, "symmetry": "A1", "area_percent_of_strongest": 5, "kinetic_energy_and_motion": "Mg 52%, S 48%; stretches Mg–S"}], "optical_modes_by_where_symmetry_allows_them": {"Raman and infrared": "3A1 + 3E"}, "mean_electronic_permittivity": 4.5}, "structure": {"cell": {"a": 4.093, "c": 6.627}, "sites": [["Mg", "1a", 0, 0, 0], ["Cd", "1b", "1/3", "2/3", 0.4938], ["S", "1a", 0, 0, 0.6296], ["S", "1b", "1/3", "2/3", 0.1094]], "relaxed_in": "r²SCAN", "starting_structure": "a calculated one from the Open Quantum Materials Database"}, "ground_state": {"method": "r²SCAN", "program": "dft", "energy_above_hull_meV_per_atom": 16, "magnetic_order": "none"}, "notes_on_the_results": {"notes": ["For the three strongest lines, the sites with at least 15% of the kinetic energy are: S2 (40%), Mg (32%) and Cd (25%) in the E line at 65 cm⁻¹; S2 (74%) and Mg (17%) in the A1 line at 281 cm⁻¹; S1 (81%) and Cd (19%) in the E line at 245 cm⁻¹. An element's sites are numbered in the structure's order.", "With a least direct gap of only 2.49 eV in r²SCAN, the Raman strengths are rough, and in our test a gap of 1.2 eV gave ZnO the wrong strongest line. They grow fast as a gap narrows, so any error in the gap shows in them, and a laser of 2.33 eV that is near the real gap, or above it, gives other strengths, by resonance.", "Polar modes are given at their transverse frequencies, with only the Raman area that is scattered within about 15 cm⁻¹ of those. Their longitudinal and oblique waves scatter at other frequencies, up to 389 cm⁻¹, and are left out of the lines, the total and the shares."]}, "run_times": {"this_property": ["r²SCAN DFPT Γ-point phonons, permittivity and Born charges with their ground state (4 atoms, 196 k-points, further k-points of its own for the field's response): 1.9 min on 4 vCPUs (Intel Xeon).", "r²SCAN DFPT Raman tensors and χ⁽²⁾ with their ground state (4 atoms, 144 k-points, 600-point k-mesh for the density and further k-points of its own for the field's response): 30 s on 16 vCPUs (AMD EPYC).", "Together these used 16 vCPU-minutes."]}}